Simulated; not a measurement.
{"formula": "CeCu3Mn4O12", "space_group": "Im-3", "property": "optical response and colour of a metal", "method": {"name": "r²SCAN+U (U = 1 eV on Ce and 1.7 eV on Mn)", "program": "dft", "known_error": "In our tests on 21 metals, its reflectance near 633 nm missed the measured one by 4 percentage points in the median, but by 19 to 28 in copper, TiN and AuAl₂, and in an earlier test by 38 in VN."}, "notes": ["The spectrum is that of independent particles, without local fields or spin–orbit coupling. The free electrons' damping isn't calculated, but taken as 0.1 eV. The transitions between bands are smeared by 0.1 eV, and their lifetimes, which would smooth peaks and dips, are left out.", "A reflectance is a flat surface's at normal incidence, and the colour is that of its mirror reflection in daylight. They and ε are means over polarisations. The film is free-standing and has that mean ε, and the sunlight is AM1.5G. The sphere is far smaller than the wavelength, and a value for a range is a mean over photon energy.", "These are the figures of the magnetic order that is given, and can change much with that order. The plasma energy and colour can be far off if the moments are false. Correlation, which makes the electrons of a narrow f band heavier, is left out, so the real plasma energies are probably lower. r²SCAN+U misplaces the f levels of Ce, so the transitions from or to them are unreliable.", "The lowest plasmon is taken as the first energy at which ε₁ rises through zero with an ε₂ under 2, or under 5 if that zero is sharp.", "The remaining notes are on the crystal's structure and ground state.", "r²SCAN+U can choose the wrong magnetic order, or give one to a crystal that really has none."], "caution": "The crystal's structure or ground state is in some doubt; see the notes after the results.", "values": {"unscreened_plasma_energy_of_free_electrons_eV": 2.49, "lowest_plasmon_eV": null, "interband_onset_eV": null, "reflectance_percent": {"450 nm": 27, "550 nm": 25, "633 nm": 23, "650 nm": 23}, "permittivity_at_633_nm": {"ε1": 5.4, "ε2": 4.3}, "interband_ε2": {"0.5 eV": 11, "0.75 eV": 5.9, "1 eV": 5.9, "1.25 eV": 3.7, "1.5 eV": 4.9, "2 eV": 4.4, "3 eV": 6.2, "5 eV": 4.8}, "colour_CIELAB": {"L*": 56, "a*": 1, "b*": -3, "C*": 4}, "sunlight_absorbed_by_an_opaque_piece_percent": 71, "daylight_through_a_10_nm_film_percent": 60, "absorption_of_a_small_sphere_in_water_um2_per_um3": {"400 to 700 nm": 13, "700 to 1350 nm": 11}, "mean_interband_ε2_from_800_to_2500_nm": 5.8}, "structure": {"cell": {"a": 7.323}, "sites": [["Ce", "2a", 0, 0, 0], ["Cu", "6b", 0, 0.5, 0.5], ["Mn", "8c", 0.25, 0.25, 0.25], ["O", "24g", 0, 0.1758, 0.2978]], "relaxed_in": "r²SCAN+U (U = 1 eV on Ce and 1.7 eV on Mn)", "starting_structure": "a calculated one from the Materials Project"}, "ground_state": {"method": "r²SCAN+U", "program": "dft", "energy_above_hull_meV_per_atom": 0, "magnetic_order": "ferrimagnetic"}, "notes_on_the_results": {"notes": ["The mean ε₁ first rises through zero at 1.08 eV, but with an ε₂ of 5.5 that is too damped to count as a plasmon. The mean ε has no plasmon up to 24 eV.", "Up to 8 eV, the mean ε₂ of the transitions between bands has a local peak of 6.6 at 3.7 eV. It is already over 1 at 0.3 eV, the lowest energy that is looked at, so no onset is given.", "Between 0.5 and 5 eV, a small sphere of it in water absorbs with its most prominent peak at 1.08 eV, where its cross-section for each volume is 15 μm² per μm³ and ε is −0.01 + 5.5i. By 5 eV that cross-section has risen further, to 54. The sphere's plasmon needs ε₁ near −3.5 and a small ε₂.", "The remaining notes are on the crystal's structure and ground state.", "The Mn ions lie on a symmetry axis and, by a rough count from the net moment, may have their d level partly filled, and no run started from a Jahn–Teller distortion that alternates from ion to ion. So r²SCAN+U could have missed a gap that needs such a distortion, or an order of the orbitals or charges.", "The crystal comes out as a metal with its U, which suits insulators: a U favours moments, and an order of charges or orbitals that would open a gap can be missed."]}, "run_times": {"this_property": ["r²SCAN+U single point with independent-particle optics (20 atoms, 8×8×8 k-mesh, 99 empty bands, spin-polarised): 23 min on 16 vCPUs (AMD EPYC)."]}}